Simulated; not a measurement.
{"property": "adsorption energy", "adsorbate": "acetone", "adsorbate_name": "acetone", "adsorbate_formula": "C3H6O", "surface": "bare RuAl(110)", "series": ["Adsorption of acetone on bare silicides and aluminides, changing the compound"], "definition": "The energy of the slab with one adsorbate, less those of the relaxed clean slab and the free adsorbate, so that a negative one means binding. It has no zero-point, thermal or spin–orbit term.", "method": "Plane-wave PAW DFT, with a dipole correction and Gaussian smearing of 0.2 eV, extrapolated to none. r²SCAN+rVV10 relaxed the slabs at a cutoff of 570 eV with a shifted 2×2 mesh, and their energies are single points with a Γ-centred 3×3 mesh. rev-vdW-DF2 and vdW-DF2 each relaxed the lowest structure and its references again, with no search of its own (so a looser form may be lower in it) and with the slab scaled to its own lattice, at 510 eV (570 for vdW-DF2). The free adsorbate is in a box, at Γ with 0.01 eV of smearing, relaxed from a conformer that the learned potential OrbMol chose. The DFT code's cutoffs are the middle of a smooth edge, and its single points have its search for lower electronic states. The slab's runs have no spin, though r²SCAN+rVV10 would lower the clean one's free energy at this smearing by 0.04 eV by making it magnetic, which is probably an artefact.", "slab": "The slab was cut from the bulk crystal, with 4 atomic layers. The lowest 2 are held at the bulk's places. Its cell has 32 Ru and 32 Al, and one adsorbate on one side, which is 1.00 per nm².", "search": "The learned potential PET-MAD with D3 and another learned potential proposed poses from 240 starts and 48 further moves. DFT took a few steps in 10 trials, and went on to relax 3. The search was for the whole molecule, and didn't look for its reactions, whose products may lie much lower. Starts were put in contact, so a barrier may lie between the gas and a structure here.", "known_errors": "Against 16 measured energies of NH₃ and small organic molecules on Cu, Ag, Au and Pt, r²SCAN+rVV10 failed our check. It missed them by 0.22 eV on average (31% of their mean), always binding too strongly, and changes between like cases by 0.22 eV (42%). The other methods' errors in the energies were 11% in rev-vdW-DF2, 34% in vdW-DF2 and 55% in RPBE (4 cases). Against the RPA on its own structures, on Cu, Ru, Mo and TiN, r²SCAN+rVV10 bound molecules more strongly by 0.42 eV on average (44%, in 38 cases), and atoms and radicals by 0.45 eV (12%, in 17). rev-vdW-DF2 did so by 21% and 13%. In 70 random cases, two searches that were at least as thorough as this one differed by over 0.05 eV in five (by up to 1.2 eV, or about 50%), and in a sixth only one of them found a minimum with the molecule whole. So a lower structure is missed in a few per cent or more. In 25 cases, 1.3 to 2 times the area moved the energy by 0.02 eV on average (1%), and 0.19 at most. On ten metallic faces two more held layers moved CO's and O's energies by 0.06 eV on average (2%), and by 0.13 at most.", "adsorption_energy_eV": {"r²SCAN+rVV10": -1.48, "rev-vdW-DF2": -1.36, "vdW-DF2": -0.7}, "agreement": "The 3 functionals agree on the sign. They span 0.78 eV, or 53% of r²SCAN+rVV10's value.", "log10_of_the_desorption_rate_per_s": {"about": "Only an estimate, which takes the binding energy for the barrier. Its prefactor of 1e16 per second is assumed, and could be off by two or three powers of ten. Each 0.1 eV of error in the energy is about another, and r²SCAN+rVV10 mostly binds too strongly, so the true rate is probably higher, and may lie outside the range. A reaction may come first.", "150 °C": {"r²SCAN+rVV10": -2, "range_over_the_functionals": [-2, 8]}, "300 °C": {"r²SCAN+rVV10": 3, "range_over_the_functionals": [3, 10]}}, "in_r²SCAN+rVV10": {"geometry": {"about": "A bond here is a distance within 0.4 Å of the sum of two covalent radii, or 0.3 Å with H.", "binding": "1 of its C is bonded to 1 Ru of the surface; its O is bonded to 2 Al and 1 Ru of the surface.", "bonds_to_the_surface": {"adsorbate C (which had bonds to 2 C and 1 O) to surface Ru": {"ang": [2.1], "bond_index_ICOBI": [0.62]}, "adsorbate O (which had bonds to 1 C) to surface Ru": {"ang": [2.17], "bond_index_ICOBI": [0.23]}, "adsorbate O (which had bonds to 1 C) to surface Al": {"ang": [2.04, 2.05], "bond_index_ICOBI": [0.35, 0.35]}}, "height_of_its_lowest_O_over_the_outermost_Al_and_Ru_ang": 1.36, "its_most_changed_bonds_free_and_adsorbed_ang": {"C–O": [[1.21, 1.414]], "C–H": [[1.087, 1.103], [1.087, 1.098], [1.093, 1.102], [1.093, 1.098]]}, "angles_free_and_adsorbed_deg": {"at its bonded C": [[116.2, 121.9, 121.9], [112.9, 112.9, 113.3]]}, "largest_move_in_the_slab_but_for_H_ang": {"Ru": 0.14}, "shortest_distance_to_its_periodic_images_ang": 7.52}, "parts_of_the_energy_eV": {"straining_the_slab": 0.15, "straining_the_adsorbate": 1.93, "joining_the_two_in_those_shapes": -3.56}, "rVV10's_term_within_the_whole_eV": -0.42, "bader_charges_e": {"net_on_the_adsorbate's_atoms": -0.87, "at_its_closest_bonds_before_and_after": {"adsorbate C (which had bonds to 2 C and 1 O)": [1.08, 0.38], "surface Ru": [-1.84, -1.22], "adsorbate O (which had bonds to 1 C)": [-1.19, -1.35], "surface Al": [1.72, 1.94]}}, "dipole_of_the_free_adsorbate_debye": 3.07, "work_function_clean_and_covered_eV": [4.82, 4.14], "d_band_centre_of_the_clean_site_from_the_fermi_level_eV": {"Ru": -0.92}, "other_relaxed_structures": [{"binding": "1 of its C is bonded to 1 Ru of the surface; its O is bonded to 1 Al and 2 Ru of the surface.", "closest_bonds": ["adsorbate C (which had bonds to 2 C and 1 O) to surface Ru, 2.13 Å", "adsorbate O (which had bonds to 1 C) to surface Al, 1.87 Å"], "energy_from_the_same_zero_eV": -1.37}, {"binding": "Its O is bonded to 1 Ru of the surface.", "closest_bonds": ["adsorbate O (which had bonds to 1 C) to surface Ru, 2.17 Å"], "energy_from_the_same_zero_eV": -0.99}], "structure": {"about": "In Å, from the slab's nearest atom, with z along the outward normal.", "cell_ang": [[11.907, 0.0, 0.0], [-5.954, 8.42, 0.0], [0.0, 0.0, 27.0]], "adsorbate": ["C 0.21 2.03 2.81", "C 1.46 1.80 2.01", "C 2.73 2.03 2.80", "O 1.46 0.57 1.32", "H 0.17 3.07 3.15", "H -0.70 1.84 2.22", "H 0.19 1.37 3.68", "H 2.77 3.06 3.15", "H 3.63 1.83 2.20", "H 2.76 1.36 3.67"], "nearest_atoms_of_the_slab": ["Al 0.00 0.00 0.00", "Al 2.91 0.00 -0.01", "Ru 1.45 2.26 -0.05", "Ru 4.41 2.12 -0.05", "Ru -1.51 2.11 -0.05", "Ru 1.46 -2.18 -0.09", "Al -0.07 4.29 -0.07", "Al 2.97 4.29 -0.07", "Ru 1.45 0.07 -2.09", "Al 5.92 0.04 -0.03", "Al -3.02 0.03 -0.02"]}}, "as_the_other_functionals_relaxed_it": {"rev-vdW-DF2": {"lattice_longer_by_percent": 0.5, "bond_from_its_C_to_Ru_ang": 2.12}, "vdW-DF2": {"lattice_longer_by_percent": 2.7, "bond_from_its_C_to_Ru_ang": 2.19}}, "orbital_levels_from_the_vacuum_eV": {"about": "An empty level within 1.2 eV of the vacuum is left out.", "r²SCAN+rVV10": {"free_adsorbate": {"highest_filled": -5.9, "lowest_empty": -1.28}}}, "runs_below": "They are those on the slab with its adsorbate, and any that ran out of memory. The references' had like inputs, and are left out with their warnings. The first steps were stopped after six on purpose, which the DFT code can call a failure.", "run_times": ["relaxations with a learned potential, and not DFT (74 atoms): 24 s on one shared H100.", "search for poses with the learned potential PET-MAD-S 1.6.0 and D3 (74 atoms): 882 s on 16 vCPUs (AMD EPYC).", "r²SCAN+rVV10 first steps from several poses in the DFT code, 3 runs (74 atoms): 225 to 559 s each on 8 vCPUs (AMD EPYC).", "r²SCAN+rVV10 relaxation, 2 runs (74 atoms): 49 to 173 s each on 8 vCPUs (AMD EPYC).", "r²SCAN+rVV10 single point, 3 runs (74 atoms): 268 to 544 s each on 8 vCPUs (AMD EPYC, Intel Xeon).", "rev-vdW-DF2 relaxation (74 atoms): 280 s on 8 vCPUs (AMD EPYC).", "rev-vdW-DF2 single point (74 atoms): 97 s on 8 vCPUs (Intel Xeon).", "vdW-DF2 relaxation (74 atoms): 1,107 s on 8 vCPUs (Intel Xeon).", "vdW-DF2 single point (74 atoms): 64 s on 8 vCPUs (AMD EPYC)."]}